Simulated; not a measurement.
{"formula": "CaBiO(CO3)F", "space_group": "Pcca", "property": "band gap under pressure", "method": {"name": "r²SCAN, from cells of slightly less and more volume with the shape and atoms relaxed, at 0 K", "program": "dft", "known_error": "In our tests of r²SCAN on nine mostly stiff crystals without moments, the gap's dE/d ln V was on average 1.0 eV from the measured one and its dE/dP 7 meV per GPa, though a soft crystal's error per GPa can be many times that."}, "notes": ["The slopes leave out spin–orbit coupling, which can change them.", "The remaining notes are on the crystal's structure and ground state.", "With spin–orbit coupling a gap in r²SCAN is usually too narrow, so it needn't be nearer the real one than the gap without."], "caution": "Some of these results are doubtful; see the notes after them.", "structure": {"cell": {"a": 5.354, "b": 13.591, "c": 5.359}, "sites": [["Ca", "4c", 0, 0.4006, 0.25], ["Bi", "4c", 0, 0.0945, 0.25], ["C", "4c", 0, 0.7439, 0.25], ["O", "4c", 0, 0.8406, 0.25], ["O", "4d", 0.25, 0, 0.0027], ["O", "8f", 0.1482, 0.3007, 0.8973], ["F", "4e", 0.25, 0.5, 0.0125]], "relaxed_in": "r²SCAN", "starting_structure": "a measured one from the Crystallography Open Database"}, "values": {"gap_slope_with_pressure_meV_per_GPa": 103, "gap_slope_with_log_volume_eV": -9.87, "least_direct_gap_slope_with_log_volume_eV": -9.87, "hydrostatic_bulk_modulus_GPa": 96.1}, "ground_state": {"method": "r²SCAN", "program": "dft", "energy_above_hull_meV_per_atom": 0, "band_gap_eV": 2.99, "band_gap_with_spin_orbit_eV": 2.57, "magnetic_order": "none"}, "notes_on_the_results": {"notes": ["With 2% less and more volume (steps of 0.02 in ln V), and the shape and atoms relaxed, the pressure changes by +2.01 and −1.83 GPa, which is a bulk modulus of 96.1 GPa. Each 1% of volume changes a by 0.30%, b by 0.39% and c by 0.31%.", "The r²SCAN gap changes by +199 meV when squeezed and by −196 meV when stretched, so dE/d ln V is −9.87 eV and dE/dP is 102.8 meV per GPa.", "The gap stays direct, so the least direct gap has nearly the same slope.", "Its elastic constants didn't settle whether the structure is mechanically stable, and these results are for it with its symmetry kept.", "The remaining notes are on the crystal's structure and ground state.", "Without spin–orbit coupling, a wide gap in r²SCAN of an oxide of Bi is typically within about 10% of the measured edge of absorption."]}, "run_times": {"this_property": ["r²SCAN relaxation in a fixed cell, 6 runs (32 atoms, 100 k-points): from 18 s (1 step) to 37 s (5 steps) on 16 vCPUs (AMD EPYC), summing to 2.8 min.", "r²SCAN single point with band energies, 3 runs (32 atoms, 36 k-points, bands at 33 k-points): 13 to 19 s each on 16 vCPUs (AMD EPYC), summing to 49 s.", "Together these used 57 vCPU-minutes."]}}